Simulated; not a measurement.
{"property": "migration barrier of a dopant or an impurity", "host": "AlAs", "host_structure": "zinc-blende", "guest": "Mg", "defect": "interstitial Mg", "charge": 2, "unpaired_electrons": 0, "choice_of_charge": "Only this charge was tried. It needn't be the stable one at a given Fermi level.", "definition": "The highest point of the lowest path that was found on which the guest can travel without end in at least one direction, counted from the defect's lowest form (a form is a relaxed local minimum), at a fixed charge and spin. As for diffusion in equilibrium, the path needn't pass through that form, though a guest that starts there has to get out of it first. The guest may take a host atom's site while that atom stays beside it (within 3.3 Å for the lowest form, unless the path has a lower one, and about 4.7 Å on the way, or 0.3 Å more in the larger cell). It leaves out the energy to form the defect, and any trapping at others.", "method": "Plane-wave PAW DFT in our DFT code, on the host's r²SCAN lattice, with the supercell fixed and all atoms free. Forms were relaxed from many starts and joined by climbing-image elastic bands, in r²SCAN at 420 eV, in 64 sites with 2×2×2 k-points. The search then went on from its low forms and hops in 216 sites with one mean-value k-point. In all it took 47 relaxations and 14 bands in r²SCAN. r²SCAN's barrier is from single points on the deciding structures, at 520 eV with 2×2×2 k-points. HSE06's adds to each of those the change from r²SCAN to HSE06 in the 64-site cell, where both relaxed the forms and the bands. HSE06 had no search of its own. The barrier has no spin polarisation. Single points at 420 eV, with the searches' k-points, then tested the lowest form and the highest saddle against r²SCAN's triplet and, if that lay under 2.5 eV above, against a start with opposite spins. Warnings about magnetism can come from those. A charged cell has a uniform background, and no correction, which would nearly cancel in a barrier. There is no zero-point, thermal, spin–orbit or added dispersion term.", "known_errors": "Against measured barriers of interstitials, r²SCAN missed 13 in covalent semiconductors, mostly silicon, by 0.11 eV on average (at worst 0.75 too low); 5 of H, Li and He in TiO₂, SnO₂ and In₂O₃ by 0.42 eV on average (at worst 1.15 too low); and 10 loosely measured ones, most in nitrides, by 0.43 eV on average (at worst 1.15 too low). HSE06 did about as well. None was of a halogen or in HfO₂, ZrO₂ or Al₂O₃, and a measured barrier can include trapping or be along a harder direction. The search can miss a lower form or path. A second one, with other random starts and twice the effort, moved 3 of 97 barriers by over 0.1 eV. VASP, on the same structures, came within 0.02 eV of 18 r²SCAN barriers of closed-shell defects in hosts with a gap, on average, and 0.11 at worst.", "migration_barrier_eV": {"r2SCAN": 1.07, "HSE06": 1.04}, "r2SCAN_barrier_is_for_travel": "in all three dimensions", "directions": {"about": "These are r²SCAN's as relaxed, and those by extent count from form A. Directions and planes are in the conventional cell, and stand for their equivalents, which together may span more dimensions than one path does. All but the lowest had a lighter search, and so are upper bounds.", "r2SCAN_barriers_by_extent_of_travel_eV": {"in all three dimensions": 1.07}}, "path": {"about": "Structures and energies here are r²SCAN's as relaxed, before the final single points, and energies count from form A. A letter stands for all of a form's copies by symmetry, and a hop may be taken either way. Up to five of the lowest forms are listed, with those on the path. Other atoms than those named may lie well off their sites.", "forms": {"A": {"r2SCAN_energy_eV": 0.0, "is": "Mg between the sites. Nearest to the guest are 4 As at 2.52 Å and 6 Al at 2.97 to 2.98 Å."}, "B": {"r2SCAN_energy_eV": 0.29, "is": "Mg between the sites. Nearest to the guest are 4 Al at 2.70 Å and 6 As at 2.81 to 2.82 Å."}, "C": {"r2SCAN_energy_eV": 1.13, "is": "Mg on a site of Al, with a displaced Al atom 3.0 Å from it. Nearest to the guest are 2 As at 2.50 Å, 2 As at 2.70 Å and 1 Al at 2.97 Å."}}, "hops": [{"hop": 1, "between": ["A", "B"], "largest_moves": "Mg by 2.5 Å", "r2SCAN_energies_along_it_eV": [0.0, 0.47, 1.07, 0.84, 0.45, 0.29], "is_the_highest": true}], "a_sequence_of_hops_that_repeats": [1, 1], "at_the_highest_saddle": "Nearest to the guest are 3 As at 2.47 Å and 3 Al at 2.66 Å."}, "r2SCAN_as_relaxed_by_sites_in_the_supercell_eV": {"64": 1.07, "216": 1.07, "64, for the larger cell's form and saddle": 1.07}, "structures": {"about": "The cells are the host's r²SCAN ones. The atoms are those within 4.5 Å of the guest, in Å from it, as r²SCAN relaxed them. The saddle needn't lie beside the lowest form.", "space_group": "F-43m (216)", "conventional_cell_ang": [[5.678, 0.0, 0.0], [0.0, 5.678, 0.0], [0.0, 0.0, 5.678]], "supercell_ang": [[0.0, 0.0, 17.034], [17.034, 0.0, 0.0], [0.0, 17.034, 0.0]], "lowest_form": ["Mg 0.00 0.00 0.00", "As 1.46 1.46 1.45", "As 1.46 -1.45 -1.46", "As -1.45 1.46 -1.46", "As -1.46 -1.46 1.46", "Al 0.00 -2.97 0.00", "Al 0.00 0.00 2.97", "Al -2.97 0.00 0.00", "Al 2.97 0.00 0.00", "Al 0.00 0.00 -2.98", "Al 0.00 2.97 0.00"], "highest_saddle": ["Mg 0.00 0.00 0.00", "As -0.73 0.73 -2.24", "As 2.24 0.73 0.73", "As -0.73 -2.24 0.73", "Al -2.38 -0.84 -0.84", "Al 0.84 -0.84 2.38", "Al 0.84 2.38 -0.84", "Al -2.10 2.10 2.10", "As -0.68 3.54 0.68", "As -3.54 0.68 0.68", "As -0.68 0.68 3.54", "As 2.13 -2.13 -2.13", "Al 0.74 -3.62 -0.74", "Al 0.74 -0.74 -3.62", "Al 3.62 -0.74 -0.74"]}, "warnings_in_any_run_including_those_set_aside": {"cutoff_below_recommended": "The cutoff of 420 eV is below the recommended 500 eV.", "neb_end_point": "The first end point is at least 0.287 eV higher than another geometry on the same side of the energy maximum, so the barrier from this end point is underestimated.", "lost_moment": "An atom or the cell lost its initial magnetic moment."}, "run_times": ["a first look at one charge, with several r²SCAN relaxations side by side, in our DFT code (65 atoms): 375 s on 16 vCPUs (AMD EPYC).", "a stretch of the search, which is many r²SCAN relaxations and elastic bands, in our DFT code, 2 runs (65 to 217 atoms): 1,949 to 3,806 s each on 16 vCPUs (AMD EPYC).", "r²SCAN single point, in our DFT code, 2 runs (65 atoms): 57 to 58 s each on 16 vCPUs (AMD EPYC).", "r²SCAN single point, at the higher cutoff and on the finer mesh, in our DFT code, 2 runs (217 atoms): 292 to 359 s each on 16 vCPUs (AMD EPYC).", "relaxations in r²SCAN and then in HSE06, in our DFT code (65 atoms): 182 s on 16 vCPUs (AMD EPYC).", "elastic bands in r²SCAN and then in HSE06, with their ends' relaxations, in our DFT code (65 atoms): 761 s on 16 vCPUs (AMD EPYC).", "HSE06 single point, in our DFT code (65 atoms): 167 s on 16 vCPUs (AMD EPYC).", "r²SCAN single points that test a closed shell against spin-polarised states, in our DFT code (217 atoms): 861 s on 16 vCPUs (AMD EPYC).", "r²SCAN and HSE06 single points that test a closed shell against spin-polarised states, in our DFT code, 2 runs (65 atoms): 993 to 1,073 s each on 16 vCPUs (AMD EPYC)."]}